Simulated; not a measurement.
{"formula": "Cu8Au2Ge", "space_group": "C2/m", "property": "orbital make-up of the electronic states", "method": {"name": "r²SCAN, with Löwdin's projections of the states", "program": "our DFT code", "known_error": "In our tests on 61 crystals, our DFT code and VASP agreed within 0.05 eV on a centre and 1 point on a share nine times in ten, but another choice of orbitals often changes a share by 10 to 60% of itself, and typically moves a centre by 0.1 eV, or by 0.3 for an early metal's d and 0.7 for a metal's p."}, "notes": ["Our DFT code projects the states on free atoms' orbitals, made orthogonal by Löwdin's method, and our own script averages over energy, so counts and shares are approximate.", "A shell's centre is the mean energy of the middle 80% of its filled states, over all its element's atoms, and its marks are the means around their 10% and 90% points. Its count includes its share of the bonds, so a formally empty shell has one too.", "Energies are from the Fermi level, and states are counted down to −12 eV, or −17 for Ge 4s and Ge 4p. A shell may have gaps between its marks, so its centre is a mean and needn't be a level. Weight in a distant band can pull a mark far out, and the centre too.", "Densities of states are of both spins, and are converged to about 5%, except beside narrow peaks and in dips. Those at the Fermi level are averaged over about 0.1 eV, so beside a steep edge they take in its tail.", "These states are calculated without spin–orbit coupling, which would split Au 5d."], "caution": "Some of these results are doubtful; see the notes after them.", "structure": {"cell": {"a": 12.915, "b": 5.24, "c": 4.531, "beta": 102.02}, "sites": [["Cu", "4g", 0, 0.2402, 0], ["Cu", "4i", 0.1664, 0, 0.2738], ["Cu", "8j", 0.1625, 0.2467, 0.7782], ["Au", "4i", 0.3381, 0, 0.7194], ["Ge", "2c", 0, 0, 0.5]], "relaxed_in": "r²SCAN", "starting_structure": "a calculated one from the Alexandria database"}, "values": {"filled_shells": {"Cu 3d": {"electrons_per_atom": 9.8, "centre_eV": -2.87, "lower_mark_eV": -4.5, "upper_mark_eV": -1.8}, "Au 5d": {"electrons_per_atom": 9.7, "centre_eV": -5.02, "lower_mark_eV": -6.2, "upper_mark_eV": -2.3}, "Ge 4s": {"electrons_per_atom": 1.6, "centre_eV": -8.83, "lower_mark_eV": -10.8, "upper_mark_eV": -1.8}, "Ge 4p": {"electrons_per_atom": 3.4, "centre_eV": -3.81, "lower_mark_eV": -6.9, "upper_mark_eV": -0.5}}, "states_at_the_fermi_level_per_eV_per_atom": 0.31, "mean_states_per_eV_per_atom_in_ranges_from_the_fermi_level": {"−1.5 to 0 eV": 0.4, "−0.3 to 0 eV": 0.34, "0 to 0.3 eV": 0.28, "0 to 1.5 eV": 0.26}, "shares_at_the_fermi_level_percent": {"Cu 3d": 27, "Ge 4p": 21, "Au 5d": 5, "Ge 4s": 2, "the rest": 46}, "states_at_the_fermi_level_per_eV_per_atom_of_its_element": {"Cu 3d": 0.11, "Au 5d": 0.084, "Ge 4s": 0.061, "Ge 4p": 0.7}}, "ground_state": {"method": "r²SCAN", "program": "our DFT code", "energy_above_hull_meV_per_atom": 75, "magnetic_order": "none"}, "notes_on_the_results": {"notes": ["Within 1.5 eV of the Fermi level the density of states, per eV and atom and averaged over about 0.1 eV, is highest (0.54) at the lower end of that range. Within 1.5 eV of the Fermi level it is lowest (0.24) at +0.65 eV.", "The rest of the states lies in shells that aren't named, such as most elements' outer s, or in no orbital, as between the atoms. At the Fermi level it is so large that the named shells are a poor description. Most metals' empty p shells aren't projected on, so their neighbours' counts and shares take in part of that weight."]}, "run_times": {"this_property": ["Our DFT code, r²SCAN single point with density of states (11 atoms, 8×8×8 k-mesh, 2,940-point k-mesh for the density of states): 86 s on 16 vCPUs (Intel Xeon)."]}}